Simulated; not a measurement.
{"what": "the O 1s XPS line at a defect", "defect": "a vacancy of O", "place": "4.3 Å from the electrode's outer plane at interface 1, in the monoclinic HfO₂", "stack": "monoclinic HfO₂(010) between TiN(001) electrodes", "series": ["XPS lines: A vacancy of O (3-fold in the interior), in a stack of monoclinic HfO₂(010) between TiN(001) electrodes, by its depth"], "model": "The clean cell has 288 atoms and an area of 107 Å², with sides of 10.6 and 10.7 Å. It repeats the electrode and the oxide with no vacuum, so it's a shorted capacitor with two interfaces, whose outer planes of metal are 21.5 Å apart. The electrode is 5 atomic planes of rock-salt TiN(001). It's strained by +2.5% and −3.0% in the plane, to fit the oxide, which has r²SCAN's lattice. The oxide has its exact formula, with no further oxygen for the electrode. From interface 1 to 2, its planes of 8 cations have 12, 12, 16, 16, 16, 16, 13 and 11 O atoms before, between and after them. The electrode has drawn O outwards, so that the oxide's outer layers are rebuilt and have O vacancies of their own. The learned potential PET-MAD annealed its faces from 2200 K, with springs that kept the electrode whole and the layers from mixing. r²SCAN took the lowest of 3 such stacks, tried 14 local disturbances on it (none of the last round lowered it by over 0.06 eV), and relaxed its atoms and period. It is one model, and a real interface has many structures. ", "method": "XPS binding energies by ΔSCF in VASP 6.6.1, with plane waves to 420 eV and PAW potentials, in the meta-GGA r²SCAN, the meta-GGA LAK and the GGA PBEsol, each self-consistent. A binding energy is the total energy with one core electron taken from one atom, less the ground state's, with the atoms held. The valence electrons relax about the hole. The hole is spherical and has no spin, and the other core electrons are frozen, so there are no multiplets, spin–orbit splittings, satellites or widths. The structures were relaxed beforehand in our DFT code's r²SCAN. The runs have the one k-point (¼, ¼, 0), 0.2 eV of Gaussian smearing and no spin. The electron goes to the Fermi level, so the cell stays neutral. The hole's periodic images are removed by this study's own model of a Gaussian charge between grounded plates, with the oxide's calculated optical permittivity. The metal's electrons screen the hole, partly on its own atom, whose gain is counted in the bands within about 1 eV of the Fermi level. Holes are made only in the metal and within about 5.5 Å of it, since in so small a cell a further one and its images can pull the oxide's conduction band down to the Fermi level. The defect has the lowest form that a search found near its site, from starts that were built by rule or proposed by learned potentials. It's named as it was built, and its bonds show what it became. Only a few of the added and near atoms have a hole. Most near ones were picked for a bond to an added atom or for the largest change of their potential in our DFT code, so they aren't typical. The Fermi level sets its charge. Its own images are removed by that model too, with the static permittivity and a charge that is fitted to the far atoms' levels. The PAW files are Hf_sv_GW, N, O and Ti_sv. Where mixing didn't settle, a run went on by direct minimisation, and any error from FEXCP is that first try's.", "known_errors": "Against measurements, this study's HSE06 values (r²SCAN's at metals) were off on average by 0.32 eV (28.4%) in 55 shifts of atoms at interfaces or defects (with the right sign in 50 of the 51 of 0.3 eV or more), 0.33 eV (12.1%) in 16 shifts between layers (with the right sign in 16 of the 16 of 0.3 eV or more) and 0.42 eV (42% of a typical shift of 1 eV) in 38 lines counted from another element's or from a metal's Fermi level. Our marks are 25% with nine right signs in ten for each of the first two groups, and 0.5 eV for the third. By those, the first misses. Without GeO₂'s values, whose miss led us to change Ge's PAW file, the first group was 0.29 eV (26.6%) off, and the first misses. 49 more measured values have no calculated one. A measured peak's assignment to a bonding is itself often inferred, and some were measured on another shell, as Ga's and Ge's 3d. Of the shifts in the first two groups, O's 12 were 0.50 eV (32.1%) off. As a test of the frozen core, HSE06's shifts between gas molecules were set against all-electron ΔSCF in PySCF: O 1s was, on average over 15 shifts, 0.02 eV (1%) off. The oxide's binding energies include this model's interface dipole, and are probably too high: against 18 measurements, such stacks' barriers for electrons in our DFT code's HSE06 were 0.8 eV off on average (25%) with oxidised interfaces and 1.3 eV (42%) with stoichiometric ones, mostly too low. In r²SCAN, in two stacks on Ru, a 4 × 4 mesh of k-points lowered the metal's line by 0.12 to 0.13 eV, which can be most of a metal atom's shift, and six of the oxide's by up to 0.06 eV (6% of a shift of 1 eV). In four stacks, twice the area moved eight of the oxide's lines by −0.07 to +0.12 eV. It raised most those whose hole draws part of an electron into the oxide, as happens where the barrier is low. ", "notes": ["With the defect, 4 bonds beyond the defect's own atoms have formed or broken, so the changes include a rearrangement of the stack.", "The electrode has drawn O outwards, so that the oxide's outer layers are rebuilt and have O vacancies of their own. ", "No value is given where the hole and its periodic images pull an empty level of the oxide down to the Fermi level, and so draw electrons from the metal, which sudden photoemission need not do. That is so in r²SCAN and PBEsol for O138 with the defect."], "conventions": "A shift is positive where the binding energy is higher, and counts from a layer's mean line in the clean stack: O 1s from that of the monoclinic HfO₂(010). A mean line is that of the layer's regular inner atoms, with their mean initial state and the mean screening of up to three of them. In the oxide they are those 3 to 5.5 Å from the metal, which screens them more than it would a thick film, and so unevenly that this zero is uncertain by a few tenths of an eV. A shift's initial-state part is that of the core's Kohn–Sham level in the ground state, and its final-state part is the rest, which comes from how the hole is screened. Each binding energy is calculated as a difference from the same line in a gas, and put on an absolute scale by the measured O 1s at 539.9 eV in H₂O (as given in Huang, J. Chem. Theory Comput., 20, 7990, 2024). A shift uses no measured value. Bader charges are our DFT code's, in r²SCAN, without the hole. Atoms keep their numbers in the clean stack. A depth counts from the plane that divides two layers, which an interface's own atoms can lie on either side of. Added atoms follow the last. A change is an atom's binding energy with the defect, less its own in the clean stack. Places in Å count from the defect's centre, with z across the layers.", "mean_lines_of_the_clean_stack": [{"line": "O 1s", "layer": "monoclinic HfO₂(010)", "inner_atoms": 25, "of_which_a_hole_counts_in_the_mean": 3, "shift_eV": "the zero", "O 1s binding energy from the Fermi level, eV": {"r²SCAN": 531.34, "LAK": 531.37, "PBEsol": 531.31}, "standard_deviation_of_their_initial_state_shifts_in_PBEsol_eV": 0.31, "part of the line that is screening by the other layers, in the continuum model, eV": -0.27}], "the_same_atoms_in_the_clean_stack": [{"atom": "O138", "place": "4.4 Å into the monoclinic HfO₂(010) from the electrode's outer plane at interface 1", "bonds_angstrom": {"Hf158": 1.969, "Hf134": 2.002}, "bond_angles_degrees": [139], "bader_charge": -1.32, "O 1s shift, eV": {"r²SCAN": -0.22, "LAK": -0.16, "PBEsol": -0.27}, "parts_of_PBEsol's_shift_eV": {"initial_state": -0.15, "final_state": -0.12}, "O 1s binding energy from the Fermi level, eV": {"r²SCAN": 531.12, "LAK": 531.21, "PBEsol": 531.04}, "its_gain_of_electrons_with_the_hole_in_r²SCAN": 0.0}], "with_the_defect": [{"place": "4.3 Å into the monoclinic HfO₂(010) from the electrode's outer plane at interface 1", "new_bonds_angstrom": {"Hf133–O137": 2.3, "O137–Hf157": 2.34, "O138–Hf153": 2.04, "O140–Hf158": 2.2, "Hf153–O174": 2.44}, "broken_bonds_angstrom": {"Hf135–O150": 3.05, "Hf153–O169": 3.17}, "atoms_with_a_hole": [{"atom": "O138", "which": "3.1 Å from the defect's centre", "place": "4.4 Å into the monoclinic HfO₂(010) from the electrode's outer plane at interface 1", "bonds_angstrom": {"Hf153": 2.04, "Hf158": 2.133, "Hf134": 2.147}, "bond_angles_degrees": [110, 123, 126], "bader_charge": -1.38, "O 1s shift, eV": {"LAK": 0.53}, "O 1s binding energy from the Fermi level, eV": {"LAK": 531.9}, "change_eV": {"LAK": 0.69}}], "near_atoms_angstrom": {"Hf153": [-0.12, -1.78, 1.06], "Hf131": [-0.42, -0.09, -2.08], "O166": [0.43, -0.31, 2.38], "Hf160": [2.05, 0.9, 1.47], "O139": [0.16, 1.74, -2.2], "O127": [1.61, -0.63, -2.24], "O149": [-1.96, -2.14, 0.19], "O138": [1.32, -2.82, 0.05], "Hf135": [2.19, 1.54, -1.82], "O143": [-2.48, -0.03, -2.13], "O121": [-0.68, -2.41, -2.16], "O150": [3.28, -0.35, 0.3], "O152": [2.36, 2.37, 0.03], "O163": [-1.66, 2.23, 1.95], "O169": [-2.34, -0.09, 2.57], "O175": [0.91, 2.15, 2.84], "Hf134": [1.6, -2.68, -2.07]}, "PBEsol's initial-state changes of the near atoms' lines, with no hole, eV": {"Hf153 4f": 0.11, "Hf131 4f": 0.05, "O166 1s": 0.14, "Hf160 4f": -0.1, "O139 1s": 0.1, "O127 1s": 0.06, "O149 1s": -0.15, "O138 1s": 0.74, "Hf135 4f": -0.17, "O143 1s": 0.03, "O121 1s": -0.07, "O150 1s": -0.24, "O152 1s": 0.27, "O163 1s": -0.05, "O169 1s": -1.04, "O175 1s": -0.17, "Hf134 4f": 0.15}}], "median minutes for one hole on 32 CPUs, with each functional starting from the last one's orbitals": {"PBEsol": 10.8, "r²SCAN": 10.4, "LAK": 14.0}, "run_times": ["single points of the ground state in VASP, in PBEsol, then r²SCAN, then LAK, 2 runs (287 to 288 atoms): 4,986 to 6,211 s each on 32 vCPUs (AMD EPYC).", "single points with a core hole in VASP, in PBEsol, then r²SCAN, then LAK, 5 runs (287 to 288 atoms): 1,702 to 4,925 s each on 32 vCPUs (AMD EPYC, Intel Xeon)."]}